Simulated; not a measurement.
{"formula": "PbZrO3", "space_group": "Cm", "property": "electronic permittivity and Born charges", "method": {"name": "HSE06 perturbation theory, with the ions held, on the structure from r²SCAN", "program": "dft", "known_error": "In our tests of HSE06 on 19 crystals without moments, the electronic permittivity was typically 2% from the measured one, and at worst 35% too low."}, "notes": ["The indices and the reflectance, at normal incidence, hold well below the gap and above the vibrations, and the polarisability is by Clausius and Mossotti's relation. A single permittivity is a mean over directions, and the single index and the reflectance follow from the mean electronic permittivity. The principal indices are listed lowest first, and the birefringence is their spread.", "Tensors have x along a and y in the plane of a and b, and a Born tensor is that of the atom at its site's listed position, with a row for each direction of the field. An element's sites are numbered in the structure's order.", "The structure's stability wasn't tested in HSE06.", "The values leave out spin–orbit coupling.", "The remaining notes are on the crystal's structure and ground state.", "The gap in r²SCAN is typically 20 to 30% too narrow, by our tests.", "With spin–orbit coupling a gap in r²SCAN is usually too narrow, so it needn't be nearer the real one than the gap without."], "structure": {"cell": {"a": 8.39, "b": 8.267, "c": 4.203, "beta": 90.6}, "sites": [["Pb", "2a", 0, 0, 0], ["Pb", "2a", 0.4837, 0, 0.9485], ["Zr", "4b", 0.2133, 0.2505, 0.5209], ["O", "2a", 0.1613, 0, 0.5526], ["O", "2a", 0.7129, 0, 0.5795], ["O", "4b", 0.1873, 0.233, 0.0392], ["O", "4b", 0.4516, 0.2193, 0.5635]], "relaxed_in": "r²SCAN", "starting_structure": "a calculated one from the Materials Project"}, "values": {"electronic_permittivity": 5.18, "refractive_index": 2.28, "principal_refractive_indices": [2.243, 2.283, 2.301], "birefringence": 0.058, "reflectance_below_the_gap": 0.152, "electronic_polarisability_Å3_per_formula_unit": 10.1, "electronic_permittivity_tensor": [[5.08, 0, 0.08], [0, 5.3, 0], [0.08, 0, 5.17]], "born_charges_e": [{"site": "Pb1", "mean": 3.34, "tensor": [[3.11, 0, 0.1], [0, 3.41, 0], [0.1, 0, 3.49]]}, {"site": "Pb2", "mean": 3.38, "tensor": [[2.97, 0, -0.05], [0, 3.88, 0], [-0.09, 0, 3.29]]}, {"site": "Zr", "mean": 5.66, "tensor": [[5.7, -0.19, 0.19], [-0.26, 5.63, 0.22], [0.21, 0.06, 5.66]]}, {"site": "O1", "mean": -2.94, "tensor": [[-2.02, 0, 0.21], [0, -3.99, 0], [0.31, 0, -2.8]]}, {"site": "O2", "mean": -3.06, "tensor": [[-2.42, 0, 0.29], [0, -4.69, 0], [0.15, 0, -2.08]]}, {"site": "O3", "mean": -3.02, "tensor": [[-2.14, -0.14, -0.21], [-0.21, -2.5, -0.12], [-0.2, -0.06, -4.41]]}, {"site": "O4", "mean": -3.0, "tensor": [[-4.38, 0.2, -0.26], [0.17, -2.43, 0.39], [-0.24, 0.31, -2.2]]}]}, "measured": ["Measured on PbZrO3 (Pbam): electronic permittivity 4.8.", "Measured on PbZrO3 (Pbam): refractive index 2.2 (at 589 nm, greatest principal value).", "Measured on PbZrO3 (Pbam): refractive index 2.16 (at 589 nm, least principal value)."], "ground_state": {"method": "r²SCAN", "program": "dft", "energy_above_hull_meV_per_atom": 38, "magnetic_order": "none"}, "notes_on_the_results": {"notes": ["The remaining notes are on the crystal's structure and ground state.", "The crystal's relaxation began in space group Pm with 20 atoms in the primitive cell, and ended within 0.03 Å of the higher symmetry of space group Cm."]}, "run_times": {"this_property": ["HSE06 single point (10 atoms, 16 k-points): 10 s on 16 vCPUs (AMD EPYC).", "HSE06 DFPT permittivity and Born charges with their ground state (10 atoms, 16 k-points, further k-points of its own for the field's response): 41 s on 16 vCPUs (AMD EPYC).", "Together these used 14 vCPU-minutes."]}}